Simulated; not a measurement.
{"step": "SiH3SiH2* → SiH3* + SiH2*", "face": "C54-TiSi₂(131)", "about": "Part of a network of reactions for the thermal atomic layer deposition of TiSi2 on itself. The slab was cut from the crystal at rev-vdW-DF2's lattice (a = 4.805, b = 8.267, c = 8.541 Å), and is 7.5 Å thick, with its lowest 50% of atoms held and Si and Ti outermost. In rev-vdW-DF2 its surface energy is 10% above that of the lowest face that was tried, (111), at chemical potentials midway between those of the film's equilibria with its two neighbouring solids. In rev-vdW-DF2's tests of this slab with Cl, CO and an adatom, a finer k-mesh than the energies' moved an energy of adsorption by up to 0.01 eV (0.8%), a wider cell (where the site was the same) by 0.008 eV (0.5%), and more held layers by 0.01 eV (0.7%), where the percentages are of those energies' mean size. By rev-vdW-DF2's static energies this ending would take up more Si even at the film's Si-poor limit, so a lone fragment here binds to a face that would probably be partly covered. The film is taken to be this form of the crystal, though it may grow in another, or be amorphous.", "method": "Plane-wave PAW DFT in our DFT code. rev-vdW-DF2 made the structures and vibrations, from starts that learned potentials proposed, and r²SCAN+rVV10, optB88-vdW and RPBE are single points on those structures. optB88-vdW is close kin to rev-vdW-DF2, so their agreement shows little, and RPBE has no dispersion, so it binds large fragments too weakly. A star marks what is adsorbed. Each fragment is alone in its cell on a clean face, where a film that grows is crowded and rough. Energies are electronic, with no zero-point energy unless they say so. The slab is Ti24Si48, with its lowest 36 atoms held, in a cell of 1.11 nm² by 25 Å, with a dipole correction. Its k-mesh is 2×2 shifted for structures and 3×3 shifted for energies, which are extrapolated from a Gaussian smearing of 0.2 eV. Each energy had a search for lower electronic states. rev-vdW-DF2's also tested for a magnet, and the other methods have spin only where it found one. Wavenumbers are with the slab held still, so by the reduced mass the stretch of a bond to one of its atoms is too low, by up to about half where that atom is much the lighter. Reactants and products are each at their lowest found, and apart, from runs that aren't among those timed here. Atoms count as bonded within 1.22 times the sum of their covalent radii plus 0.1 Å, and hollows of different stacking aren't told apart.", "search": "The learned potential PET-MAD began 18 scans and 40 guesses with the bonds half made, and refined the lowest, which it also tried at 24 other places. Another learned potential climbed from 32 copies of the lowest tops. DFT tried 2 of the lowest paths, and a lower one may exist. Moves between sites and conformers are taken to be faster than the step. One calculator jumped between all these structures, which is the likely cause of any warning on its trajectory's energy.", "known_errors": ["Against 15 barriers of small molecules on Ru, Rh, Ir and NiAl, derived from measurements (three are those of functionals that match molecular beams, one of them RPBE), the mean absolute error was 0.41 eV (46% of the mean size) in rev-vdW-DF2, 0.50 (55%) in r²SCAN+rVV10, 0.35 (39%) in optB88-vdW and 0.16 (18%) in RPBE. On average rev-vdW-DF2 put the 7 from the gas 0.56 eV (77%) too low, the 5 splittings on the surface 0.29 eV (31%) too low and the 3 recombinations 0.28 eV (22%) too high. In rev-vdW-DF2, 29 differences between them of over 0.2 eV (0.87 on average) were 58% off, and 86% had the right sign. So rev-vdW-DF2 missed our pass mark (0.2 eV and 25%, with differences under 50% off and 85% right in sign). RPBE met it. Trends between faces are barely tested. No measured case had a halogen, a precursor or a large ligand, or was on Mo or a silicide.", "A random 162 steps were searched again on PET-MAD alone, about three times as hard and from another seed. In rev-vdW-DF2 its top was over 0.1 eV lower (about 14% of a typical barrier) in 24, and that much higher in 11. Only 10 of the lower ones were converged saddles that lead to the products, and those were at most 0.5 eV lower.", "As a test of the program alone, VASP made r²SCAN+rVV10 single points on the same structures for 1099 steps of smaller fragments without spin. Its barriers differed from our DFT code's by a mean 0.004 eV (0.6% of their mean size), and by at most 0.03."], "outcome": "The top is a saddle that was converged on DFT's forces, with a negative curvature along its mode. DFT relaxations from its two sides gave the structures before and after it. Those could stop at 0.05 eV/Å, so either may be a shelf and no true minimum.", "top_above_the_reactants_eV": {"rev-vdW-DF2": 0.06, "r²SCAN+rVV10": 0.07, "optB88-vdW": 0.07, "RPBE": 0.08, "range": "0.02 eV, of values near zero (0.01 eV without RPBE)"}, "rates": {"about": "By transition-state theory, at kT/h over the highest in free energy of the top and the two sides, with no tunnelling, diffusion or count of equivalent paths. Where two fragments meet, a constant is per site, and is to be multiplied by both coverages. The adsorbate's atoms vibrate harmonically on a rigid slab, with imaginary modes and those under 50 cm⁻¹ raised to that, which understates the entropy of what is loosely bound.", "°C": [200, 300, 400], "forward": {"rev-vdW-DF2_zero_point_change_to_the_top_eV": -0.01, "rev-vdW-DF2_prefactor_over_the_top_at_300_°C_per_s": "4.0e+12", "log10_rate_constant_per_s": {"rev-vdW-DF2": [12.1, 12.2, 12.3], "r²SCAN+rVV10": [12.0, 12.1, 12.2], "optB88-vdW": [12.0, 12.1, 12.2], "RPBE": [11.9, 12.1, 12.2], "range": [0.2, 0.1, 0.1], "range_without_RPBE": [0.1, 0.1, 0.1]}}, "backward": {"rev-vdW-DF2_zero_point_change_to_the_top_eV": -0.02, "rev-vdW-DF2_prefactor_over_the_top_at_300_°C_per_s": "7.0e+12", "log10_rate_constant_per_s": {"rev-vdW-DF2": [4.8, 6.2, 7.2], "r²SCAN+rVV10": [2.6, 4.4, 5.7], "optB88-vdW": [4.1, 5.7, 6.8], "RPBE": [3.5, 5.2, 6.4], "range": [2.2, 1.8, 1.5], "range_without_RPBE": [2.2, 1.8, 1.5]}}}, "in_rev-vdW-DF2": {"apart": {"SiH3SiH2*": "Si to 3 Si and 2 Ti; H to 1 Ti (×3); Si to 2 Ti", "SiH2*": "Si to 3 Si and 2 Ti; H to 1 Ti", "SiH3*": "Si to 3 Si and 2 Ti; H to 1 Ti (×2)"}, "along_the_path": {"before": {"eV_against_the_top_on_the_structures_mesh": -0.06, "parting_Si1–Si4_Å": 2.81, "bonded": "Si to 3 Si and 2 Ti; H to 1 Ti (×3); Si to 2 Ti"}, "top": {"eV_against_the_top_on_the_structures_mesh": 0.0, "parting_Si1–Si4_Å": 3.02, "bonded": "Si to 3 Si and 2 Ti; H to 1 Ti (×3); Si to 1 Si and 2 Ti"}, "after": {"eV_against_the_top_on_the_structures_mesh": -0.3, "parting_Si1–Si4_Å": 3.97, "bonded": "Si to 3 Si and 2 Ti; H to 1 Ti (×3); Si to 1 Si and 2 Ti"}}, "at_the_top": {"bonds_to_the_slab_Å": {"Si1–Si(s)": [2.49, 2.51, 2.55], "Si1–Ti(s)": [2.72, 2.82], "H2–Ti(s)": [1.89], "Si4–Ti(s)": [2.48, 2.51], "Si4–Si(s)": [2.86], "H5–Ti(s)": [1.91], "H7–Ti(s)": [1.84]}, "own_bonds_Å": {"Si1–H2": 1.68, "Si1–H3": 1.5, "Si4–H5": 1.65, "Si4–H6": 1.5, "Si4–H7": 1.69}, "bader_charge_e": -0.84, "bader_charges_e": {"Si1": 0.91, "H2": -0.6, "H3": -0.62, "Si4": 1.28, "H5": -0.62, "H6": -0.62, "H7": -0.57}, "work_function_eV": {"clean": 4.38, "with_it": 4.53}, "d_band_centre_of_the_bonded_atoms_when_clean_eV": 1.04, "largest_move_of_a_slab_atom_Å": 0.26, "wavenumbers_cm-1": "105i 177 198 221 267 301 408 412 439 483 562 673 679 1141 1211 1232 1302 1372 1414 2066 2132", "structure_Å": "Si1 0.00 0.00 1.20; H2 -0.39 -1.58 1.62; H3 -0.34 0.49 2.58; Si4 2.87 -0.83 1.63; H5 3.09 0.81 1.73; H6 2.90 -1.09 3.11; H7 3.76 -2.20 1.25; Si(s) 0.96 -1.02 -0.86; Si(s) -1.85 0.26 -0.53; Si(s) -0.13 2.16 -0.07; Ti(s) -1.15 -2.15 -0.02; Ti(s) 2.36 0.94 -0.03; Ti(s) 3.40 -1.95 -0.54; Si(s) 5.04 -0.08 -0.08"}}, "run_times": ["a search for a fragment's poses with the learned potential PET-MAD (79 atoms): 199 s on 16 vCPUs (AMD EPYC).", "a search for a step's saddles with the learned potential PET-MAD (79 atoms): 342 s on 16 vCPUs (Intel Xeon).", "rev-vdW-DF2 search for a saddle and its ends in our DFT code, with the learned potential PET-MAD choosing the steps (79 atoms): 234 s on 16 vCPUs (AMD EPYC).", "rev-vdW-DF2 relaxation of a slab in our DFT code (72 atoms): 31 s on 16 vCPUs (AMD EPYC).", "rev-vdW-DF2 single point on a slab in our DFT code, with a search for lower electronic states, 3 runs (72 to 79 atoms): 14 to 344 s each on 16 vCPUs (AMD EPYC, Intel Xeon).", "r²SCAN+rVV10 single point on a slab in our DFT code, with a search for lower electronic states, 2 runs (72 to 79 atoms): 104 to 131 s each on 16 vCPUs (AMD EPYC, Intel Xeon).", "optB88-vdW single point on a slab in our DFT code, with a search for lower electronic states, 2 runs (72 to 79 atoms): 31 to 72 s each on 16 vCPUs (AMD EPYC, Intel Xeon).", "RPBE single point on a slab in our DFT code, with a search for lower electronic states, 2 runs (72 to 79 atoms): 40 to 48 s each on 16 vCPUs (Intel Xeon).", "searches for saddles and their ends with a learned potential, and not DFT (79 atoms): 29 s on one shared H100.", "rev-vdW-DF2 force constants of an adsorbate by finite differences in our DFT code, 2 runs (79 atoms): 237 to 427 s each on 16 vCPUs (AMD EPYC, Intel Xeon)."]}